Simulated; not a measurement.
{"formula": "Zr6NbAu5", "space_group": "Cmmm", "property": "relaxed structure and formation energy", "method": {"name": "r²SCAN", "program": "our DFT code", "known_error": "On alloys and other crystals with few anions or none in our tests, it missed measured formation enthalpies by 0.05 eV per atom and volumes by 1.5% on average. Its competing phases and elements may have used any of our builds. Put on one zero, their energies agreed within 0.13 meV per atom in nine of ten, but about one magnetic run in fifty ended in another state."}, "notes": ["A learned potential took the relaxation's first steps, and DFT finished it. No distortion of lower symmetry was looked for, except any that an order of spins or orbitals brings, so the crystal may be unstable against one.", "The values with spin–orbit coupling rest on a further run, with no atom moved. All the others leave it out. In our tests on six compounds, our DFT code and VASP differed by 0.01 eV per atom on average in the coupling's effect on the formation energy.", "The hull is built from a list of measured and predicted phases of these elements, in the same method. Most of those were relaxed by a learned potential and then loosely by DFT, which in a few left the potential's cell as it was.", "In our tests the cohesive energies of 22 transition metals missed by 0.4 eV per atom on average, and a compound carries its elements' errors in proportion.", "The states at the Fermi level are averaged over about 0.1 eV.", "A label such as Zr1 counts that element's sites, in the structure's order.", "The formation energy is relative to ω-Zr (lower in r²SCAN than its usual form), bcc Nb and fcc Au.", "Our list of phases has no other structure of this formula, so none was compared."], "values": {"formation_energy_eV_per_atom": -0.433, "energy_above_hull_meV_per_atom": 80, "cohesive_energy_eV_per_atom": 5.24, "band_gap_eV": 0.0, "states_at_fermi_level_per_eV_per_atom": 0.93, "unenhanced_sommerfeld_coefficient_mJ_per_K2_per_mol_of_atoms": 2.2, "density_g_per_cm3": 11.29, "volume_Å3_per_atom": 19.91, "magnetic_order": "none", "formation_energy_with_spin_orbit_eV_per_atom": -0.468, "band_gap_with_spin_orbit_eV": 0.0, "states_at_fermi_level_with_spin_orbit_per_eV_per_atom": 0.91, "dimensions_of_bonding": 3, "is_polar": false, "nearest_neighbours_Å": {"Zr–Au": 2.83, "Zr–Nb": 2.94}, "neighbours": {"Zr1": "6 Au (2 at 2.83, 2 at 2.95 and 2 at 2.96 Å), 2 Nb at 2.98 Å and 6 Zr (1 at 3.23, 1 at 3.31 and 4 at 3.49 Å)", "Zr2": "1 Nb at 2.94 Å, 7 Au at 2.95 to 3.08 Å and 6 Zr (1 at 3.20, 1 at 3.34 and 4 at 3.49 Å)", "Nb": "8 Zr (4 at 2.94 and 4 at 2.98 Å) and 6 Au (2 at 3.27 and 4 at 3.37 Å)", "Au1": "8 Zr (4 at 2.95 and 4 at 2.98 Å), 2 Nb at 3.27 Å and 4 Au at 3.51 Å", "Au2": "8 Zr (2 at 2.83, 4 at 2.95 and 2 at 3.08 Å), 2 Au at 3.27 Å and 2 Nb at 3.37 Å", "Au3": "8 Zr (4 at 2.96 and 4 at 2.98 Å) and 6 Au (2 at 3.27, 2 at 3.46 and 2 at 3.51 Å)"}, "lowest_mixture_of_other_formulas": [{"formula": "ZrAu", "space_group": "P4/nmm", "share_of_atoms": 0.667, "formation_energy_eV_per_atom": -0.599, "structure_is_by_analogy": true}, {"formula": "Zr2Au", "space_group": "I4/mmm", "share_of_atoms": 0.25, "formation_energy_eV_per_atom": -0.452, "structure_is_from": "the Materials Project"}, {"formula": "Nb", "share_of_atoms": 0.083}], "energy_above_that_mixture_meV_per_atom": 80}, "structure": {"cell": {"a": 4.946, "b": 14.782, "c": 6.536}, "sites": [["Zr", "4k", 0, 0, 0.2533], ["Zr", "8n", 0, 0.3334, 0.2445], ["Nb", "2b", 0.5, 0, 0], ["Au", "2c", 0.5, 0, 0.5], ["Au", "4i", 0, 0.1552, 0], ["Au", "4j", 0, 0.1682, 0.5]], "relaxed_in": "r²SCAN", "before_relaxation": {"source": "a calculated one from the Alexandria database", "space_group": "Cmmm", "cell": {"a": 4.962, "b": 14.821, "c": 6.602}, "sites": [["Zr", "4k", 0, 0, 0.2501], ["Zr", "8n", 0, 0.3342, 0.2457], ["Nb", "2b", 0.5, 0, 0], ["Au", "2c", 0.5, 0, 0.5], ["Au", "4i", 0, 0.1598, 0], ["Au", "4j", 0, 0.1676, 0.5]]}}, "notes_on_the_results": {"notes": ["No lower state came from starting with parallel or opposed spins."]}, "run_times": {"relaxation_and_ground_state": ["The learned potential PET-MAD, first guess at the structure, which DFT may not use (12 atoms): 16 s on 4 vCPUs (AMD EPYC).", "Our DFT code, r²SCAN single point, 12 runs (12 atoms): from 19 s (48 k-points, spin-polarised) to 62 s (144 k-points, spin-polarised, light settings) on 4 vCPUs, summing to 7.1 min.", "Our DFT code, r²SCAN single point, 7 runs: from 10 s (12 atoms, 144 k-points, spin-polarised, light settings) to 28 s (24 atoms, 80 k-points, spin-polarised, light settings) on 16 vCPUs, summing to 2.0 min.", "Our DFT code, r²SCAN relaxation, 2 runs (12 atoms): 11 s (162 k-points, 7 steps) and 21 s (420 k-points, 6 steps) on 16 vCPUs (AMD EPYC).", "Our DFT code, r²SCAN single point with band energies (12 atoms, 200 k-points, bands at 190 k-points): 16 s on 16 vCPUs (AMD EPYC).", "Our DFT code, r²SCAN single point with density of states (12 atoms, 72 k-points, 576-point k-mesh for the density of states): 13 s on 16 vCPUs (AMD EPYC).", "Our DFT code, r²SCAN+SOC single point with density of states (12 atoms, 72 k-points, 576-point k-mesh for the density of states): 38 s on 16 vCPUs (Intel Xeon).", "Together these used 87 vCPU-minutes."]}}